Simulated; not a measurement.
{"formula": "NiCuSn2", "space_group": "P2_1/m", "property": "optical response and colour of a metal", "method": {"name": "r²SCAN", "program": "dft", "known_error": "In our tests on 21 metals, its reflectance near 633 nm missed the measured one by 4 percentage points in the median, but by 19 to 28 in copper, TiN and AuAl₂, and in an earlier test by 38 in VN."}, "notes": ["The spectrum is that of independent particles, without local fields or spin–orbit coupling. The free electrons' damping isn't calculated, but taken as 0.1 eV. The transitions between bands are smeared by 0.1 eV, and their lifetimes, which would smooth peaks and dips, are left out.", "A reflectance is a flat surface's at normal incidence, and the colour is that of its mirror reflection in daylight. They and ε are means over polarisations. The film is free-standing and has that mean ε, and the sunlight is AM1.5G. The sphere is far smaller than the wavelength, and a value for a range is a mean over photon energy.", "r²SCAN puts the filled d bands of Cu too high, so any transitions from them begin too low, in a true metal by some tenths of an eV.", "The lowest plasmon is taken as the first energy at which ε₁ rises through zero with an ε₂ under 2, or under 5 if that zero is sharp. The strongest peak of energy loss can lie far higher. Over 8 eV ε₁ often grazes zero, so the plasmon can be many eV wide, and another zero could have counted. Its energy hasn't been tested against measurement.", "The remaining notes are on the crystal's structure and ground state.", "r²SCAN puts grey tin, the reference for Sn, about 0.1 eV per atom too far below white tin, the metal (against the real difference in Mehl et al., arXiv:2010.07168). So a metal's formation energy can be about 0.1 eV too high for each Sn atom, as our fit to measured intermetallics also finds, with a wide scatter. That changes its energy above the hull only where elemental Sn is a competing phase."], "caution": "The crystal's structure or ground state is in some doubt; see the notes after the results.", "values": {"unscreened_plasma_energy_of_free_electrons_eV": 6.09, "least_unscreened_plasma_energy_over_polarisations_eV": 5.1, "polarisation_of_plasmon_and_onset": "in the direction in which the crystal conducts best", "lowest_plasmon_eV": 14.99, "interband_onset_eV": null, "reflectance_percent": {"450 nm": 61, "550 nm": 63, "633 nm": 64, "650 nm": 65}, "permittivity_at_633_nm": {"ε1": -8.5, "ε2": 23}, "interband_ε2": {"0.5 eV": 81, "0.75 eV": 69, "1 eV": 59, "1.25 eV": 35, "1.5 eV": 25, "2 eV": 22, "3 eV": 16, "5 eV": 7.6}, "plasmonic_quality_−ε1/ε2_at_633_nm": 0.37, "colour_CIELAB": {"L*": 83, "a*": 0, "b*": 2, "C*": 2}, "sunlight_absorbed_by_an_opaque_piece_percent": 30, "daylight_through_a_10_nm_film_percent": 18, "width_of_hyperbolic_range_eV": 0.0, "absorption_of_a_small_sphere_in_water_um2_per_um3": {"400 to 700 nm": 13, "700 to 1350 nm": 3.5}, "mean_interband_ε2_from_800_to_2500_nm": 52}, "structure": {"cell": {"a": 5.087, "b": 4.014, "c": 7.147, "beta": 110.87}, "sites": [["Ni", "2e", 0.1437, 0.25, 0.2928], ["Cu", "2e", 0.1726, 0.25, 0.7843], ["Sn", "2e", 0.7045, 0.25, 0.4341], ["Sn", "2e", 0.7338, 0.25, 0.9242]], "relaxed_in": "r²SCAN", "starting_structure": "a calculated one from the Alexandria database"}, "ground_state": {"method": "r²SCAN", "program": "dft", "energy_above_hull_meV_per_atom": 106, "magnetic_order": "none"}, "notes_on_the_results": {"notes": ["The free electrons' plasma energy is 6.09 eV (6.6 along b, 6.5 at 4° from c and 5.1 nearly perpendicular to the bc plane). The plasmon is given for light polarised in the direction in which the crystal conducts best. With the transitions between bands, the lowest plasmon lies at 14.99 eV, where that polarisation's ε₁ rises through zero and ε₂, with the free electrons' part, is 0.68.", "For light polarised in the direction in which the crystal conducts best, the ε₂ of the transitions between bands is already over 1 at 0.3 eV, the lowest energy that is looked at, so no onset is given. A clear window, in which it stays under 1 just above the plasmon, is looked for only where the plasmon lies under 5 eV.", "At 633 nm, by axis, ε is −17 + 22i along c, −6.4 + 18i along b and −2.6 + 29i perpendicular to the bc plane. Depending on the polarisation, the reflectance runs from 60 to 72%, a contrast of 12 points.", "The absorption of a small sphere of it in water has no strong, clear peak between 0.5 and 5 eV, but rises to 64 μm² per μm³ by 5 eV. The sphere's plasmon needs ε₁ near −3.5 and a small ε₂.", "The remaining notes are on the crystal's structure and ground state.", "Another structure of this formula, one built by analogy with a form of NiAuSn₂, in space group P-3m1, lies 95 meV per atom below the crystal."]}, "run_times": {"this_property": ["r²SCAN single point with independent-particle optics (8 atoms, 486 k-points, 117 bands, k·p interpolation between the k-points): 3.6 min on 4 vCPUs (Intel Xeon)."]}}